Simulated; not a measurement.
{"property": "how strain changes a hop's barrier", "host": "zircon-type HfSiO4", "formula": "HfSiO4", "defect": "an interstitial F", "symbol": "F_i", "method": "Plane-wave PAW DFT, in a supercell of 180 sites with one k-point away from Γ, Gaussian smearing of 0.01 eV and no symmetry, at 0 K and without vibrations, dispersion or spin–orbit coupling. The starts are the lowest form and the highest saddle of the lowest path for long-range travel that a search with elastic bands had found in r²SCAN, without strain and with an older build. r²SCAN relaxed the atoms to 0.005 eV/Å without strain, and to 0.01 at each strain of the series. The saddle, to twice those forces, came from a minimum-mode search that tested its curvature and order once but not its ends, and was mostly followed by relaxations across that mode and our own Newton steps along it. HSE06 and PBEsol each moved the atoms again, without strain. Each method has its own lattice and elastic constants, and its cutoff's middle is 570 eV in r²SCAN, 510 eV in HSE06 and 510 eV in PBEsol. Each relaxed cell was searched for lower electronic states. A strained one starts from the unstrained structure and magnetic order, so another form may come lower under strain. Dipoles come from the stress less the perfect supercell's, averaged over the defect's own symmetry. Charged formation energies have Kumagai and Oba's correction, with r²SCAN's static permittivity and its slope in the strain. Their dipoles take the band edge's own slope, in place of the program's estimated offset. A barrier is a plain difference of energies.", "known_error": "This kind missed its check against measurements. The main methods missed five measured migration volumes, all small, by 93% of their mean size on average. Only one was in a host with a gap, germanium, where r²SCAN has the right sign but over twice the size. No saddle's anisotropy was checked. A migration volume can depend on the supercell's size, mostly in oxides and Ge. In r²SCAN a larger supercell changed 13 of 77 migration volumes by over 10% and 0.5 Å³, with a median of 19% among those. Ten of them were among the 32 in oxides, and two among the five in Ge.", "definitions": "Strain and stress are positive in tension. The conventional cell's a lies along x and its b in the plane of x and y, and tensors are listed as xx, yy, zz, yz, xz and xy. The elastic dipole is minus the formation energy's slope in the strain, with the atoms' chemical potentials fixed. The relaxation volume is that energy's slope in the pressure, where 1 Å³ is 6.24 meV/GPa. It's the crystal's change of volume at a fixed number of sites. An atom's listed neighbours are only its nearest, and may leave out bonds that are over about a tenth longer. A charged defect's values depend on where its electrons go, and have the Fermi level tied to the valence band's top unless they name the conduction band. Where a strain splits either edge, dipoles and slopes take its mean. The barrier is the saddle's energy over the lowest form's, which needn't lie beside it, and leaves out the defect's formation. The migration dipole is the saddle's less the mean over the lowest form's orientations, and a positive migration volume means that pressure raises the barrier. Under biaxial strain the crystal is a film on the named plane with a free face, and under uniaxial stress a bar along the named direction with free sides, both by linear elasticity. Slopes are for the printed orientation under each equivalent plane or direction. The series takes at each sign the one that lowers the energy most, as if the defect could turn, and does so for the form and the saddle separately, so it gives the easiest copy of this hop, which needn't be enough for long-range travel. The barrier's slopes hold only while a strain splits the lowest form's orientations by less than kT.", "notes": ["In its lowest form the added F has taken a site of O, and the lattice nearby has made room for the O that it ousted.", "Another saddle on the path lay within 0.15 eV of this one, and could become the highest under strain.", "Another form lay within 0.15 eV of the lowest, and could fall below it under strain.", "Another path's top lay within 0.15 eV of this saddle, and could come lower under strain.", "This charge needn't be the stable one at a given Fermi level.", "Without strain, one such path runs only along one line, or any equivalent one, and the search found none as low that spreads further."], "host_crystal": {"space_group": "I4_1/amd", "a_b_c_Å": {"r²SCAN": [6.581, 6.581, 5.971], "HSE06": [6.591, 6.591, 5.958], "PBEsol": [6.582, 6.582, 5.965]}, "volume_per_atom_Å3": {"r²SCAN": 10.78, "HSE06": 10.78, "PBEsol": 10.77}, "bulk_modulus_GPa": {"r²SCAN": 235, "HSE06": 231, "PBEsol": 226}, "elastic_constants_in_r²SCAN_GPa": {"C11": 448, "C12": 69, "C13": 156, "C33": 501, "C44": 117, "C66": 53}, "band_gap_eV": {"r²SCAN": 5.99, "HSE06": 7.24, "PBEsol": 5.37}, "gap_under_pressure_meV_per_GPa": {"r²SCAN": 24.8, "HSE06": 24.6, "PBEsol": 22.8}}, "lowest_form": {"charge": 1, "net_spin_μB": 0, "structure_in_r²SCAN": {"point_group_within_0.1_Å": "1", "in_words": "One F has 1 Si at 1.62 Å and 1 Hf at 2.30 Å, and lies 0.47 Å from a site of O, which in the perfect crystal has 3 neighbours at a mean 2.00 Å. One O has 1 O at 1.46 Å and 2 Hf at 2.13 to 2.16 Å, and lies 0.75 Å from a site of O, which in the perfect crystal has 3 neighbours at a mean 2.00 Å. One O has 1 O at 1.46 Å and 1 Si at 1.67 Å, and lies 0.74 Å from a site of O, which in the perfect crystal has 3 neighbours at a mean 2.00 Å.", "nearest_atoms_Å": ["O 0.49 -0.18 0.37", "O -0.47 -0.26 1.46", "F -0.01 0.44 -1.83", "Si 0.04 1.89 -2.56", "Si -0.02 -1.71 2.15", "Hf 0.04 1.88 0.69", "Hf 0.08 -1.73 -1.07"]}, "Bader_charges_and_volumes_in_r²SCAN": "F -0.89 e and 11.7 Å³; O -0.69 e and 9.9 Å³; O -0.88 e and 10.4 Å³; the perfect host's Hf +2.81 e and 9.4 Å³; the perfect host's O -1.53 e and 13.1 Å³; the perfect host's Si +3.32 e and 2.8 Å³", "elastic_dipole_eV": {"r²SCAN": [4.3, 16.2, 19.0, 0.4, -3.0, -0.4], "HSE06": [4.4, 17.9, 20.5, 0.1, -2.8, -0.4], "PBEsol": [4.0, 14.6, 18.2, 0.6, -2.8, -0.4]}, "relaxation_volume_Å3": {"r²SCAN": 8.4, "HSE06": 9.1, "PBEsol": 8.0}, "relaxation_volume_with_the_Fermi_level_at_the_conduction_band_Å3": {"r²SCAN": 12.3, "HSE06": 13.1, "PBEsol": 11.7}}, "saddle": {"charge": 1, "net_spin_μB": 0, "structure_in_r²SCAN": {"point_group_within_0.1_Å": "1", "in_words": "One F has 1 O at 1.68 Å and 2 Hf at 2.34 to 2.41 Å, and lies 0.85 Å from a site of O, which in the perfect crystal has 3 neighbours at a mean 2.00 Å. One O has 1 F at 1.68 Å, 1 Si at 1.73 Å and 1 Hf at 2.43 Å, and lies 0.84 Å from a site of O, which in the perfect crystal has 3 neighbours at a mean 2.00 Å. The host's other largest moves are O by 0.30 Å.", "nearest_atoms_Å": ["O 0.01 -0.79 -0.29", "F -0.01 0.79 0.29", "Si 1.40 -0.16 -1.08", "Hf -2.17 -0.06 0.51", "Hf 1.31 -0.02 2.13", "O 1.51 -1.31 -2.18"]}, "Bader_charges_and_volumes_in_r²SCAN": "F -0.44 e and 8.8 Å³; O -0.74 e and 10.3 Å³", "elastic_dipole_eV": {"r²SCAN": [9.3, 1.4, 8.4, 3.8, 0.5, 0.6], "HSE06": [10.8, -0.7, 8.7, 3.6, 0.6, 0.1], "PBEsol": [5.5, 2.6, 7.2, 3.3, 0.6, 1.1]}, "relaxation_volume_Å3": {"r²SCAN": 4.1, "HSE06": 4.0, "PBEsol": 3.4}, "relaxation_volume_with_the_Fermi_level_at_the_conduction_band_Å3": {"r²SCAN": 8.1, "HSE06": 8.0, "PBEsol": 7.0}}, "hop": {"largest_moves_between_its_ends": "O by (0.1, -0.9, 0.2) Å", "barrier_eV": {"r²SCAN": 1.7, "HSE06": 2.15, "PBEsol": 1.46}, "migration_dipole_eV": {"r²SCAN": [-1.0, -8.9, -10.5, 3.8, 0.5, 0.6], "HSE06": [-0.4, -11.9, -11.8, 3.6, 0.6, 0.1], "PBEsol": [-3.8, -6.7, -11.0, 3.3, 0.6, 1.1]}, "migration_volume_Å3": {"r²SCAN": -4.2, "HSE06": -5.1, "PBEsol": -4.6}, "slopes_of_the_barrier": {"meV_per_%_of_biaxial_strain": {"(0 0 1)": {"r²SCAN": 33, "HSE06": 51, "PBEsol": 36}}, "meV_per_%_of_strain_under_uniaxial_stress": {"[1 0 0]": {"r²SCAN": -26, "HSE06": -36, "PBEsol": 1}, "[0 1 0]": {"r²SCAN": 57, "HSE06": 84, "PBEsol": 33}}}, "classical_rates_with_an_assumed_prefactor_of_1e13_per_s": {"at_400_°C": {"log10_of_hops_per_s": {"r²SCAN": 0.2, "HSE06": -3.1, "PBEsol": 2.1}, "factor_at_1_GPa_of_pressure": {"r²SCAN": 1.6, "HSE06": 1.7, "PBEsol": 1.6}, "range_of_the_methods_in_decades": 5.2}}}, "agreement_of_the_methods": "Each of the defect's volumes and slopes has 3 methods. Of the 8 that aren't close to zero, they differ on the sign of 1 (the uniaxial slope for the barrier on [1 0 0]), and their range is a median 17% of the largest size.", "series_in_r²SCAN": {"hydrostatic_pressure": {"volume_change_%": [-1.5, 0.0, 1.5], "pressure_GPa": [3.67, 0.0, -3.39], "lowest_form": {"mean_distance_from_F_to_its_1_nearest_Si_Å": [1.625, 1.623, 1.622]}, "saddle": {"mean_distance_from_F_to_its_1_nearest_O_Å": [1.662, 1.676, 1.692]}, "barrier_eV": [1.616, 1.704, 1.803]}, "biaxial_strain_on_(0 0 1)": {"strain_%": [-2.0, -1.0, 0.0, 1.0, 2.0], "stress_GPa": [-9.27, -4.41, 0.0, 3.98, 7.53], "volume_change_per_unit_strain": 1.38, "lowest_form": {"mean_distance_from_F_to_its_1_nearest_Si_Å": [1.625, 1.624, 1.623, 1.621, 1.618]}, "saddle": {"mean_distance_from_F_to_its_1_nearest_O_Å": [1.654, 1.661, 1.676, 1.691, 1.708]}, "barrier_eV": [1.649, 1.673, 1.704, 1.74, 1.779]}, "uniaxial_stress_along_[1 0 0]_unless_another_is_named": {"strain_%": [-1.0, 0.0, 1.0], "stress_GPa": [-4.13, 0.0, 3.83], "volume_change_per_unit_strain": 0.65, "lowest_form": {"direction": ["[1 0 0]", null, "[0 1 0]"], "mean_distance_from_F_to_its_1_nearest_Si_Å": [1.621, 1.623, 1.619]}, "saddle": {"direction": ["[0 1 0]", null, "[1 0 0]"], "mean_distance_from_F_to_its_1_nearest_O_Å": [1.643, 1.676, 1.664]}, "barrier_eV": [1.71, 1.704, 1.742]}}, "run_times": ["r²SCAN relaxation and search for lower states of the perfect supercell, in the DFT code (180 atoms): 201 s on 16 vCPUs (AMD EPYC).", "r²SCAN relaxation and search for lower states, in the DFT code (181 atoms): 440 s on 16 vCPUs (Intel Xeon).", "r²SCAN relaxations and searches for lower states under strain of the perfect supercell, in the DFT code, 4 runs (180 atoms): 239 to 641 s each on 16 vCPUs (AMD EPYC).", "r²SCAN relaxations and searches for lower states under strain, in the DFT code (181 atoms): 2,376 s on 16 vCPUs (AMD EPYC).", "r²SCAN saddle search and search for lower states, in the DFT code (181 atoms): 1,705 s on 16 vCPUs (Intel Xeon).", "r²SCAN saddle searches and searches for lower states under strain, in the DFT code (181 atoms): 5,956 s on 16 vCPUs (AMD EPYC 9755).", "HSE06 relaxation and search for lower states of the perfect supercell, in the DFT code (180 atoms): 38 s on one H200.", "HSE06 relaxation and search for lower states, in the DFT code (181 atoms): 1,617 s on 16 vCPUs (AMD EPYC).", "HSE06 saddle search and search for lower states, in the DFT code (181 atoms): 9,895 s on 16 vCPUs (Intel Xeon Platinum 8488C).", "PBEsol relaxation and search for lower states of the perfect supercell, in the DFT code (180 atoms): 111 s on 8 vCPUs (AMD EPYC).", "PBEsol relaxation and search for lower states, in the DFT code (181 atoms): 504 s on 8 vCPUs (Intel Xeon).", "PBEsol saddle search and search for lower states, in the DFT code (181 atoms): 1,280 s on 8 vCPUs (Intel Xeon)."]}